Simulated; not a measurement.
{"formula": "K3CePm2Se6", "space_group": "C2/m", "property": "Bader charges", "method": {"name": "r²SCAN+rVV10, with Bader's analysis of the density", "program": "our DFT code", "known_error": "In our tests on ten compounds of lanthanides with 4f in the core, our DFT code's charge on the lanthanide was 0.03 to 0.08 e higher than VASP's, and no other element's differed by more."}, "notes": ["A Bader charge is not an oxidation state: in a salt it's usually smaller, and in an alloy it also counts how the atoms share the space.", "Our own script averages the atoms' charges, and gives any maximum of the density on a bond between two like atoms of a non-metal or metalloid to those atoms.", "The remaining notes are on the crystal's structure and ground state.", "Pm is calculated as trivalent, with its 4f electrons held in the core, so their moment and levels are left out. Its PAW file is pslibrary's, regenerated with an added f projector that was set by agreement with VASP.", "r²SCAN leaves the 4f electron of trivalent Ce at the Fermi level, which can make an insulator a metal. A partly filled 4f shell has several states in r²SCAN, and a calculation can end in one that is up to 0.1 eV per atom above the lowest.", "r²SCAN+rVV10 can choose the wrong magnetic order, or give one to a crystal that really has none."], "caution": "The crystal's structure or ground state is in some doubt; see the notes after the results.", "structure": {"cell": {"a": 7.466, "b": 12.931, "c": 7.955, "beta": 108.23}, "sites": [["K", "2a", 0, 0, 0], ["K", "4g", 0, 0.3339, 0], ["Ce", "2d", 0, 0.5, 0.5], ["Pm", "4h", 0, 0.1667, 0.5], ["Se", "4i", 0.2346, 0, 0.7132], ["Se", "8j", 0.2393, 0.3318, 0.7133]], "relaxed_in": "r²SCAN+rVV10", "starting_structure": "a calculated one from the Alexandria database"}, "values": {"mean_charges_e": {"K": 0.8, "Ce": 1.81, "Pm": 1.89, "Se": -1.33}, "mean_basin_volumes_Å3": {"K": 21.5, "Ce": 21.4, "Pm": 19.5, "Se": 40.0}}, "ground_state": {"method": "r²SCAN+rVV10", "program": "our DFT code", "energy_above_hull_meV_per_atom": 0, "magnetic_order_without_the_4f_moments_of_Pm": "ferromagnetic", "kind_of_order_is_decided_in_this_method": false}, "notes_on_the_results": {"notes": ["The remaining notes are on the crystal's structure and ground state.", "The magnetic order is undecided, since the lowest states are too close to rank with confidence.", "The magnetic order is in doubt, since the runs that ranked the orders may have filled the orbitals differently.", "Beside the open 4f shell of trivalent Ce, the gap in r²SCAN+rVV10 usually opens at the 4f levels, and one of this size was typically a third of HSE06's in our tests."]}, "run_times": {"this_property": ["Our DFT code, r²SCAN+rVV10 single point with Bader charges (12 atoms, 108 k-points, spin-polarised): 78 s on 16 vCPUs (Intel Xeon)."]}}